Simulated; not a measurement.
{"formula": "MgCd2Se2S", "space_group": "Cmc2_1", "property": "point defect", "of": {"defect": "Al on Mg's site"}, "method": {"name": "HSE06 supercell at one k-point, with the atoms held where r²SCAN+rVV10 left them after a search in PBEsol, and corrected for its size", "program": "VASP 6.6.1, with our DFT code for the band gap and the permittivities, and pydefect 0.10.1 for the correction"}, "notes": ["Charges from +1 to −1 were calculated, in a supercell of 48 atoms whose images lie 10.0 Å apart. There, at one mean-value k-point, away from Γ, VASP relaxed nine defect structures with PBEsol, and then, with r²SCAN+rVV10, the best at each charge that the defect held. A relaxation stops, often at its first step in the second functional, once it is predicted to gain under 4 meV more in the first or 8 meV in the second, and that gain is counted. One that runs out of steps may have up to 50 meV left. The size correction (after Kumagai and Oba) uses a static permittivity of 8.1 to 8.7 by axis.", "Only the nearest neighbours are listed, so longer bonds may be left out.", "The remaining notes are on the crystal's structure and ground state.", "The gap in r²SCAN+rVV10 is typically 20 to 30% too narrow, by our tests."], "caution": "Some of these results are doubtful; see the notes after them.", "structure": {"cell": {"a": 12.679, "b": 7.286, "c": 6.844}, "sites": [["Mg", "4a", 0, 0.153, 0], ["Cd", "8b", 0.1608, 0.3266, 0.4818], ["Se", "8b", 0.1607, 0.327, 0.869], ["S", "4a", 0, 0.1538, 0.3571]], "relaxed_in": "r²SCAN+rVV10", "starting_structure": "a calculated one from the Alexandria database"}, "values": {"host_band_gap_eV": 2.46, "stable_charges": [1, 0], "transition_levels": [{"charges": "+1/0", "above_valence_band_eV": 2.43, "below_conduction_band_eV": 0.04, "kind": "shallow donor"}]}, "ground_state": {"method": "r²SCAN+rVV10", "program": "our DFT code", "energy_above_hull_meV_per_atom": 42, "magnetic_order": "none"}, "notes_on_the_results": {"notes": ["VASP then ran HSE06 on two of the defect's structures and on the perfect cell, with the atoms held. Those are the states that were stable in r²SCAN or might become so, and the hybrid hasn't tested any other charge. The valence-band top is the perfect cell's highest level, moved by r²SCAN's step from its k-point to the true top, and the gap of 2.5 eV is HSE06's by our DFT code.", "As the Fermi level rises through the gap, the defect's charge goes from +1 to 0. (+1/0) is shallow: no deeper state of its electron was found, and a hydrogen-like model with a calculated band mass of 0.18 free-electron masses binds it by roughly 0.036 eV. No negative state was found to be stable in the gap.", "Counting from the valence-band top, the study from r²SCAN+rVV10's energies, in the same gap, has (+1/0) shallow, about 0.036 eV from the conduction-band bottom by a hydrogen-like model.", "At a charge of +1, it has 2 S at 2.28 Å and 2 Se at 2.41 Å, where Mg had 2 S at 2.44 Å and 2 Se at 2.56 Å.", "In HSE06 some of the charge is in a band at a charge of 0, so that state is left out.", "At a charge of −1 the extra electrons spread widely from each of the search's usual starting structures that settled in PBEsol, whose conduction band lies too low. So three distorted starting structures were relaxed again at a k-point where that band lies 1.02 eV higher. The lowest structure that kept those electrons localised was relaxed in r²SCAN+rVV10 at the usual k-point, and kept them there too.", "These further numbers aren't settled. A state at a charge of 0 isn't counted, since some of the charge is in a band. If it is counted, then by HSE06's own states, at +1 and 0, (+1/0) lies 0.49 eV inside the conduction band. The energy of so spread an electron depends on the cell. At its one k-point, the perfect crystal's lowest empty level lies 0.89 eV above the conduction-band bottom, and the electron gains up to 0.10 eV by exchange with itself.", "A shallow level's depth isn't the hybrid's own, since the model takes its mass and permittivity from the study in r²SCAN. HSE06 often makes so wide a gap too narrow, by a few tenths of an eV or, in the widest, by over 2 eV, so levels may lie further from one edge or both than is given, and one just inside the true gap may be missed."], "on_the_method": {"known_error": "Twenty donors' levels were 0.13 eV from measured ones on average, but the eight deeper than 0.1 eV were 0.3 off and the worst 1.2."}}, "run_times": {"this_property": ["Our DFT code, r²SCAN single point, 2 runs (12 atoms): 14 s (36 k-points) and 30 s (120 k-points) on 4 vCPUs (AMD EPYC).", "Our DFT code, r²SCAN single point with band energies, 2 runs (12 atoms, 36 k-points): 13 s (bands at 4 k-points) and 38 s (bands at 55 k-points) on 4 vCPUs (AMD EPYC).", "Our DFT code, HSE06 single point with band energies (12 atoms, 36 k-points, bands at 1 k-point): 86 s on 16 vCPUs (AMD EPYC).", "Our DFT code, r²SCAN single point with band energies (12 atoms, 64 k-points, bands at 4 k-points): 12 s on 4 vCPUs (AMD EPYC 9R45).", "Our DFT code, r²SCAN DFPT Γ-point phonons, permittivity and Born charges with their ground state (12 atoms, 60 k-points, 5×5×5 k-mesh for the density and further k-points of its own for the field's response): 7.2 min on 4 vCPUs (Intel Xeon 6975P-C).", "pydefect, finite-size charge corrections, 10 runs: 2 to 3 s each on 4 vCPUs (AMD EPYC), summing to 25 s.", "Its runs, timed or not, include those on the perfect crystal, and the semilocal search for the defect's structures."]}}